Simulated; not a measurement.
{"subject": "A step of wet etching: the Si–O bond of SiH–O at a corner of the cage Si₄O₆, whose other corners bear H, attacked in water by H₃PO₄, with 3 further water molecules", "context": "The cluster is a free molecule that stands for one site of hydrogen silsesquioxane, with no lattice to hold it. The etchant is met in hot phosphoric acid. Clusters and etchants are crossed systematically, so this needn't be a workable etch, and one step's rate isn't a film's etch rate.", "cluster_smiles": "O1[SiH]2O[SiH]3O[SiH]1O[SiH:1](O2)[O:2]3", "etchant_smiles": "[OH:3]P(O)(O)=O", "numbered_atoms": "1 is the centre, 2 leaves it, and 3 or an atom like it attacks. Protons on N, O, S and halogens are free to move, so the names are of the starting forms.", "total_charge": 0, "method": {"search": "A learned potential (OrbMol-v2), with a correction for the solvent that we fitted to DFT, searched at random for the complexes, intermediates and saddles, with protons passing directly or by way of the other molecules. It kept only paths on which the named etchant breaks the named bond, though a water may bind the centre too, and which leave the cluster's other bonds whole. So an attack by another of the molecules, on another bond or on a capping group may be faster. Most of that search ran on a quicker network that we taught to copy the potential, which then refined the lowest. All structures are closed shells, so no path by way of radicals, or of the solid's own electrons and holes, was searched.", "structures_and_vibrations": "B3LYP-D4 in PySCF, in a C-PCM continuum of water with SMD's radii (but at least 2 Å for metals), then converged the lowest candidates, followed each saddle downhill to both its ends by relaxations in short steps, and gave the vibrations, by differences of its forces. Its basis is def2-SVP on H to F, and def2-TZVP on heavier atoms without the main groups' f functions, with diffuse functions on N, chalcogens and halogens. Every structure, vibration and energy here is from DFT or beyond. ", "energies": "Final energies are single points by PySCF, in the def2-TZVPD basis with density fitting, in SMD's continuum of water at 25 °C, with SMD18's radii for Br and I and at least 2 Å for each metal. Elements past Kr have def2's scalar-relativistic core potentials, and there is no other relativity, no spin–orbit coupling and no counterpoise correction. The second continuum is C-PCM, with 1.2 times the van der Waals radii (1.32 Å for H, and at least 2.4 Å for metals) and no surface tensions. The values in a vacuum are on the same structures. There most ions with two or more negative charges don't bind their last electrons, which only the basis holds in. CCSD(T) is a composite estimate of its basis limit in a vacuum, with ωB97M-V's solvation energy added: Hartree–Fock in quadruple zeta, MP2's correlation extrapolated from triple and quadruple zeta (both by PySCF), and Psi4's DLPNO-CCSD(T) less its local MP2 in triple zeta, with its normal cut-offs, but for a tight one on pairs and looser ones on triples. The bases are jun-cc-pV(n+d)Z for H, B to F and Al to Cl, cc-pwCVnZ for the d block, and aug-cc-pwCVnZ less its highest diffuse shell for the heavier p block, with core potentials from Cu on. The d block's outer cores and the heavier p block's d shells are correlated, and other cores are frozen. On 14 small reactions of ours, the local approximation was 0.014 eV (0.6% of their mean size) from canonical CCSD(T) on average, and at most 0.04 eV (3%), and bound every complex a little too weakly.", "charges_and_bond_orders": "Charges, Wiberg's bond orders (both in intrinsic atomic orbitals) and frontier levels are ωB97M-V's in SMD. Atoms are numbered by their lines in that point's own structure, and angles are in degrees.", "free_energies": "A free energy adds to each method's energy the zero-point and thermal terms of a rigid rotor and harmonic oscillator, with Grimme's free-rotor entropy for soft modes, at 1 mol/L. Each state is the lowest arrangement that was found for it, with no symmetry number or entropy of conformers, so values are for one bond. Changes of conformer and of hydrogen bonds, the moves of protons away from an intermediate's centre or within the reactants' and products' complexes, and a metal's uptake of water are all taken to be fast.", "barriers_and_rates": "The barrier is the largest rise in free energy along the path, from the separate reactants, their complex, or any intermediate that is reached before that rise's top. B3LYP-D4, with estimated thermal terms, judges which minima off the path are so reached. But where such a minimum seemed deep enough to raise the barrier, and its way in lay within about 30 kJ/mol of that top, ωB97M-V at 25 °C settles it for all methods. Every method's barrier is along the path that is lowest by ωB97M-V, which needn't be its own lowest. Rates are Eyring's, with no tunnelling or recrossing. The continuum is that of pure water at 25 °C at every temperature, which is a rough stand-in for a hot or concentrated bath, and its own entropy is counted in the energy. Bringing molecules together costs a gas's entropy here, so a barrier from the separate reactants probably grows too fast with temperature, by roughly 15 kJ/mol in 100 K, and these rates give no reliable activation energy."}, "known_errors": "These calculations missed their check against measurements, in every method. On 31 measured rates of molecules in water, ωB97M-V's barriers are 13 kJ/mol (17%) off on average, which is over a hundredfold in rate. It orders 49 of 53 clearly different pairs of molecules' rates rightly, but its differences are about as far off as the measured ones are large. Against 19 etch rates of Si, Ge and their compounds, each taken as one site's barrier, it's 27 kJ/mol (30%) off, and orders only 16 of 21 clear pairs rightly, so it doesn't predict selectivities. Its 22 activation energies are 30 kJ/mol (51%) too low on average. No molecule tested an oxidation, fluoride's attack on Si, or any bond of Si or Ge but Si–O, and nothing tested HfO₂, ZrO₂, a low-k film or any III–V compound but AlN. For Si–O bonds, ωB97M-V's barriers are 13 kJ/mol (19%) too high on average for four methylsiloxanes with H₃O⁺ and OH⁻, but 30 (30%) too low against six etch rates of silica. In our own tests, three new searches in place of the one, with an earlier and less thorough way of following them up, moved 102 barriers by 4 kJ/mol (6%) on average, 13 of them by over 10, and by at most 26. Converging and vibrating the structures again in a triple-zeta basis on every atom moved 21 smaller cases' barriers by 1.2 kJ/mol (1.4%) on average, and by at most 4. The forces leave out the grid's response. Adding it, on a finer grid, moved 34 structures' free energies by 0.3 kJ/mol on average (0.4% of a typical barrier), and by at most 3.", "separate_reactants": {"about": "The zero of every level is the cluster alone at 1 mol/L, and the etchant together with its waters at 1 mol/L, each in the continuum.", "cluster": {"centre": "Si8", "centre's_charge": 1.65, "centre's_neighbours": [{"atoms": "Si8–O10", "group": "O(Si), which leaves", "length_ang": 1.66, "bond_order": 0.71, "charge": -1.01, "hydrogen_bonds_accepted": 0}, {"atoms": "Si8–O7", "group": "O(Si)", "length_ang": 1.66, "bond_order": 0.71, "charge": -1.01, "hydrogen_bonds_accepted": 0, "angle_from_the_leaving_atom": 105}, {"atoms": "Si8–O9", "group": "O(Si)", "length_ang": 1.66, "bond_order": 0.71, "charge": -1.01, "hydrogen_bonds_accepted": 0, "angle_from_the_leaving_atom": 105}, {"atoms": "Si8–H14", "group": "H", "length_ang": 1.455, "bond_order": 0.89, "charge": -0.14, "angle_from_the_leaving_atom": 114}], "highest_filled_eV": -12.012, "lowest_empty_eV": 0.923}, "etchant_with_its_waters": {"molecules": "H₃PO₄ + 3 H₂O", "highest_filled_eV": -11.023, "imaginary_modes_counted_as_real_per_cm": ["14i"]}}, "mechanism": "associative: the centre takes a new group, and the bond breaks afterwards", "lowest_path_found": [{"point": "the reactants' complex", "molecules": "Si₄H₄O₆ + H₃PO₄ + 3 H₂O", "free_energy_at_25_C_kJ_per_mol": {"ωB97M-V": 29.9, "PBE0-D3(BJ)": 29.7, "r²SCAN-D4": 27.4, "LC-ωPBE-D3(BJ)": 30.8, "ωB97M-V in C-PCM": 26.6}, "energy_without_thermal_terms_by_ωB97M-V_kJ_per_mol": -34.3, "centre": "Si8", "centre's_charge": 1.64, "centre's_neighbours": [{"atoms": "Si8–O10", "group": "O(Si), which leaves", "length_ang": 1.669, "bond_order": 0.68, "charge": -1.0, "hydrogen_bonds_accepted": 1}, {"atoms": "Si8–O7", "group": "O(Si)", "length_ang": 1.658, "bond_order": 0.72, "charge": -1.01, "hydrogen_bonds_accepted": 0, "angle_from_the_leaving_atom": 104}, {"atoms": "Si8–O9", "group": "O(Si)", "length_ang": 1.651, "bond_order": 0.72, "charge": -1.01, "hydrogen_bonds_accepted": 0, "angle_from_the_leaving_atom": 105}, {"atoms": "Si8–H22", "group": "H", "length_ang": 1.455, "bond_order": 0.89, "charge": -0.13, "angle_from_the_leaving_atom": 113}]}, {"point": "saddle 1", "what": "Between the two ends of its descents, Si8–O15 forms.", "unstable_mode_per_cm": "72i", "that_mode_mostly_changes": ["Si8–O15"], "free_energy_at_25_C_kJ_per_mol": {"ωB97M-V": 34.2, "PBE0-D3(BJ)": 33.2, "r²SCAN-D4": 31.0, "LC-ωPBE-D3(BJ)": 33.1, "ωB97M-V in C-PCM": 32.6}, "energy_without_thermal_terms_by_ωB97M-V_kJ_per_mol": -30.9, "centre": "Si8", "centre's_charge": 1.59, "centre's_neighbours": [{"atoms": "Si8–O10", "group": "O(Si), which leaves", "length_ang": 1.673, "bond_order": 0.68, "charge": -1.01, "hydrogen_bonds_accepted": 0}, {"atoms": "Si8–O7", "group": "O(Si)", "length_ang": 1.69, "bond_order": 0.66, "charge": -1.01, "hydrogen_bonds_accepted": 1, "angle_from_the_leaving_atom": 107}, {"atoms": "Si8–O9", "group": "O(Si)", "length_ang": 1.723, "bond_order": 0.61, "charge": -1.02, "hydrogen_bonds_accepted": 0, "angle_from_the_leaving_atom": 98}, {"atoms": "Si8–O15", "group": "O(P)", "length_ang": 2.18, "bond_order": 0.26, "charge": -0.98, "hydrogen_bonds_accepted": 1, "angle_from_the_leaving_atom": 84}, {"atoms": "Si8–H22", "group": "H", "length_ang": 1.454, "bond_order": 0.88, "charge": -0.15, "angle_from_the_leaving_atom": 123}]}, {"point": "intermediate 1", "what": "an adduct", "molecules": "Si₄H₇PO₁₀ + 3 H₂O", "free_energy_at_25_C_kJ_per_mol": {"ωB97M-V": 27.9, "PBE0-D3(BJ)": 24.3, "r²SCAN-D4": 21.7, "LC-ωPBE-D3(BJ)": 23.9, "ωB97M-V in C-PCM": 26.4}, "energy_without_thermal_terms_by_ωB97M-V_kJ_per_mol": -36.9, "centre": "Si8", "centre's_charge": 1.59, "centre's_neighbours": [{"atoms": "Si8–O10", "group": "O(Si), which leaves", "length_ang": 1.704, "bond_order": 0.63, "charge": -1.0, "hydrogen_bonds_accepted": 1}, {"atoms": "Si8–O7", "group": "O(Si)", "length_ang": 1.701, "bond_order": 0.65, "charge": -1.02, "hydrogen_bonds_accepted": 0, "angle_from_the_leaving_atom": 107}, {"atoms": "Si8–O9", "group": "O(Si)", "length_ang": 1.77, "bond_order": 0.56, "charge": -1.03, "hydrogen_bonds_accepted": 0, "angle_from_the_leaving_atom": 95}, {"atoms": "Si8–O15", "group": "O(P)", "length_ang": 1.895, "bond_order": 0.41, "charge": -0.97, "hydrogen_bonds_accepted": 0, "angle_from_the_leaving_atom": 89}, {"atoms": "Si8–H22", "group": "H", "length_ang": 1.464, "bond_order": 0.86, "charge": -0.18, "angle_from_the_leaving_atom": 124}]}, {"point": "saddle 2", "what": "Between the two ends of its descents, Si8–O10 breaks, H29 moves from O17 to O18 and H30 moves from O18 to O10.", "unstable_mode_per_cm": "319i", "that_mode_mostly_changes": ["O17–H29", "O18–H29"], "free_energy_at_25_C_kJ_per_mol": {"ωB97M-V": 44.5, "PBE0-D3(BJ)": 37.9, "r²SCAN-D4": 33.1, "LC-ωPBE-D3(BJ)": 37.2, "ωB97M-V in C-PCM": 49.3}, "energy_without_thermal_terms_by_ωB97M-V_kJ_per_mol": -14.5, "centre": "Si8", "centre's_charge": 1.58, "centre's_neighbours": [{"atoms": "Si8–O10", "group": "O(Si), which leaves", "length_ang": 1.898, "bond_order": 0.44, "charge": -1.0, "hydrogen_bonds_accepted": 1}, {"atoms": "Si8–O7", "group": "O(Si)", "length_ang": 1.694, "bond_order": 0.65, "charge": -1.01, "hydrogen_bonds_accepted": 0, "angle_from_the_leaving_atom": 89}, {"atoms": "Si8–O9", "group": "O(Si)", "length_ang": 1.677, "bond_order": 0.68, "charge": -1.0, "hydrogen_bonds_accepted": 0, "angle_from_the_leaving_atom": 93}, {"atoms": "Si8–O15", "group": "O(P)", "length_ang": 1.807, "bond_order": 0.48, "charge": -0.98, "hydrogen_bonds_accepted": 0, "angle_from_the_leaving_atom": 174}, {"atoms": "Si8–H22", "group": "H", "length_ang": 1.466, "bond_order": 0.86, "charge": -0.19, "angle_from_the_leaving_atom": 85}], "other_changing_bonds": [{"atoms": "O10–H30", "length_ang": 1.596, "bond_order": 0.15}, {"atoms": "O17–H29", "length_ang": 1.271, "bond_order": 0.36}, {"atoms": "O18–H29", "length_ang": 1.156, "bond_order": 0.47}]}, {"point": "the products' complex", "molecules": "Si₄H₇PO₁₀ + 3 H₂O", "free_energy_at_25_C_kJ_per_mol": {"ωB97M-V": -49.6, "PBE0-D3(BJ)": -61.5, "r²SCAN-D4": -64.9, "LC-ωPBE-D3(BJ)": -54.2, "ωB97M-V in C-PCM": -54.4}, "energy_without_thermal_terms_by_ωB97M-V_kJ_per_mol": -110.3, "centre": "Si8", "centre's_charge": 1.69, "centre's_neighbours": [{"atoms": "Si8–O10", "group": "OH(Si), which leaves", "length_ang": 4.514, "bond_order": 0, "charge": -0.91, "hydrogen_bonds_accepted": 1}, {"atoms": "Si8–O7", "group": "O(Si)", "length_ang": 1.641, "bond_order": 0.72, "charge": -1.01, "hydrogen_bonds_accepted": 0}, {"atoms": "Si8–O9", "group": "O(Si)", "length_ang": 1.643, "bond_order": 0.72, "charge": -1.01, "hydrogen_bonds_accepted": 0}, {"atoms": "Si8–O13", "group": "O(P)", "length_ang": 1.638, "bond_order": 0.7, "charge": -0.97, "hydrogen_bonds_accepted": 0}, {"atoms": "Si8–H22", "group": "H", "length_ang": 1.459, "bond_order": 0.87, "charge": -0.17}]}], "barrier": {"at_25_C_kJ_per_mol": {"ωB97M-V": 44.5, "PBE0-D3(BJ)": 37.9, "r²SCAN-D4": 33.1, "LC-ωPBE-D3(BJ)": 37.2, "ωB97M-V in C-PCM": 49.3}, "range_over_the_methods_kJ_per_mol": 16.2, "that_range_as_percent_of_ωB97M-V's_barrier": 36, "by_ωB97M-V_it_runs": "from the separate reactants to saddle 2", "its_parts_by_ωB97M-V_kJ_per_mol": {"energy_in_a_vacuum": -75.6, "the_continuum": 61.0, "zero_point_energy": -0.3, "thermal_enthalpy": -1.7, "minus_T_times_entropy": 61.1}, "the_same_rise_by_the_structures'_B3LYP-D4_kJ_per_mol": 32.5}, "rates": [{"celsius": 25, "barrier_by_ωB97M-V_kJ_per_mol": 44.5, "log10_of_the_rate_per_second_with_1_mol_per_L_of_etchant": {"ωB97M-V": 5.0, "PBE0-D3(BJ)": 6.2, "r²SCAN-D4": 7.0, "LC-ωPBE-D3(BJ)": 6.3, "ωB97M-V in C-PCM": 4.2}, "log10_of_the_dilute_rate_constant_from_the_separate_reactants_by_ωB97M-V_L_per_mol_s": 5.0}, {"celsius": 80, "barrier_by_ωB97M-V_kJ_per_mol": 56.0, "log10_of_the_rate_per_second_with_1_mol_per_L_of_etchant": {"ωB97M-V": 4.6, "PBE0-D3(BJ)": 5.6, "r²SCAN-D4": 6.3, "LC-ωPBE-D3(BJ)": 5.7, "ωB97M-V in C-PCM": 3.9}}, {"celsius": 160, "barrier_by_ωB97M-V_kJ_per_mol": 72.8, "log10_of_the_rate_per_second_with_1_mol_per_L_of_etchant": {"ωB97M-V": 4.2, "PBE0-D3(BJ)": 5.0, "r²SCAN-D4": 5.5, "LC-ωPBE-D3(BJ)": 5.1, "ωB97M-V in C-PCM": 3.6}}], "ways_into_side_wells": [{"from": "intermediate 1", "to": "an adduct", "point": "saddle 3", "what": "Between the two ends of its descents, Si8–O18 forms.", "unstable_mode_per_cm": "72i", "that_mode_mostly_changes": ["Si8–O18"], "free_energy_at_25_C_kJ_per_mol": {"ωB97M-V": 49.9, "PBE0-D3(BJ)": 49.5, "r²SCAN-D4": 45.6, "LC-ωPBE-D3(BJ)": 48.3, "ωB97M-V in C-PCM": 47.0}, "energy_without_thermal_terms_by_ωB97M-V_kJ_per_mol": -12.4, "centre": "Si8", "centre's_charge": 1.58, "centre's_neighbours": [{"atoms": "Si8–O10", "group": "O(Si), which leaves", "length_ang": 1.749, "bond_order": 0.58, "charge": -0.99, "hydrogen_bonds_accepted": 1}, {"atoms": "Si8–O7", "group": "O(Si)", "length_ang": 1.759, "bond_order": 0.57, "charge": -1.03, "hydrogen_bonds_accepted": 0, "angle_from_the_leaving_atom": 92}, {"atoms": "Si8–O9", "group": "O(Si)", "length_ang": 1.714, "bond_order": 0.62, "charge": -1.0, "hydrogen_bonds_accepted": 1, "angle_from_the_leaving_atom": 101}, {"atoms": "Si8–O15", "group": "O(P)", "length_ang": 1.86, "bond_order": 0.44, "charge": -0.96, "hydrogen_bonds_accepted": 0, "angle_from_the_leaving_atom": 88}, {"atoms": "Si8–O18", "group": "OH₂", "length_ang": 2.874, "bond_order": 0.07, "charge": -0.79, "hydrogen_bonds_accepted": 0, "angle_from_the_leaving_atom": 73}, {"atoms": "Si8–H22", "group": "H", "length_ang": 1.464, "bond_order": 0.84, "charge": -0.2, "angle_from_the_leaving_atom": 146}]}], "net_reaction": {"about": "That bond's reaction with the neutral reagent, between separate molecules in the continuum with no explicit water, each at 1 mol/L but for water, which is pure. Against eight measured equilibria, ωB97M-V's net reactions are 28 kJ/mol (109%) too favourable for the four in which HF replaces a borate's OH, and 6 (47%) off on average for the rest.", "smiles": "O1[SiH]2O[SiH]3O[SiH]1O[SiH](O2)O3 + O=P(O)(O)O >> O=P(O)(O)O[SiH]1O[SiH]2O[SiH](O)O[SiH](O2)O1", "free_energy_at_25_C_kJ_per_mol": {"ωB97M-V": -50.8, "PBE0-D3(BJ)": -58.3, "r²SCAN-D4": -59.9, "LC-ωPBE-D3(BJ)": -53.7, "CCSD(T)": -54.2, "ωB97M-V in C-PCM": -53.1}, "energy_without_thermal_terms_by_ωB97M-V_kJ_per_mol": -100.1}, "other_saddles_or_held_points": {"about": "These are the structures' own B3LYP-D4 energies, with no thermal terms, above the reactants' complex. None is on the paths above.", "list": [{"between": ["the products' complex", "an adduct"], "is_a_saddle": true, "energy_kJ_per_mol": 21.5, "changing_bonds_ang": ["Si–O 1.97", "Si–O 1.95", "O–H 1.21", "O–H 1.20"]}]}, "starts_in_the_search": 9762, "series": ["SiR with three bridges to the cage Si₄O₆, in which what changes is the group R on the centre", "SiH–O at a corner of the cage Si₄O₆, whose other corners bear H with each etchant"], "structures_ang": {"the separate cluster": ["O 0.835 1.598 -0.453", "Si 1.429 0.643 0.768", "O 1.654 -0.845 0.067", "Si 0.364 -1.559 -0.695", "O -0.148 -0.433 -1.802", "Si -0.524 1.090 -1.259", "O -1.654 0.845 -0.068", "Si -1.269 -0.173 1.185", "O 0.147 0.434 1.801", "O -0.835 -1.598 0.452", "H 2.621 1.178 1.409", "H 0.667 -2.859 -1.274", "H -0.961 1.999 -2.308", "H -2.328 -0.318 2.174"], "the reactants' complex": ["O -1.905 0.236 -3.466", "Si -1.482 -0.570 -2.065", "O -1.520 0.615 -0.904", "Si -0.615 1.982 -1.117", "O -1.098 2.578 -2.592", "Si -1.037 1.572 -3.910", "O 0.543 1.059 -3.971", "Si 1.170 0.322 -2.625", "O 0.126 -0.913 -2.289", "O 0.940 1.437 -1.404", "O 2.633 1.310 0.775", "P 1.754 0.234 1.524", "O 2.364 -0.102 2.834", "O 0.332 0.903 1.612", "O 1.642 -0.981 0.540", "O 0.523 -1.356 4.515", "O -0.698 -2.034 0.404", "O -1.379 -0.726 2.716", "H -2.351 -1.709 -1.839", "H -0.718 2.973 -0.061", "H -1.493 2.194 -5.144", "H 2.558 -0.088 -2.767", "H 2.240 1.560 -0.093", "H -0.712 -3.001 0.463", "H -0.395 0.337 2.035", "H 1.253 -0.962 3.981", "H 0.739 -2.298 4.582", "H -1.117 -1.704 1.232", "H 0.724 -1.433 0.465", "H -2.212 -0.405 3.096", "H -0.806 -1.029 3.472"], "saddle 1": ["O -4.118 -0.043 -0.434", "Si -3.673 -1.277 -1.464", "O -2.989 -2.422 -0.466", "Si -1.669 -1.931 0.411", "O -2.207 -0.617 1.275", "Si -2.900 0.645 0.451", "O -1.762 1.125 -0.651", "Si -1.012 -0.018 -1.644", "O -2.439 -0.676 -2.352", "O -0.600 -1.322 -0.680", "O 0.077 3.157 -0.098", "P 0.975 1.892 0.176", "O 2.395 2.513 0.244", "O 0.537 1.376 1.582", "O 0.846 0.840 -0.894", "O 1.554 -0.851 2.317", "O 2.616 -1.229 -0.164", "O 4.299 0.836 0.405", "H -4.796 -1.798 -2.233", "H -1.112 -2.981 1.253", "H -3.346 1.727 1.317", "H -0.315 0.322 -2.874", "H -0.829 2.887 -0.357", "H 1.934 -0.678 -0.606", "H 0.904 0.461 1.882", "H 1.941 -1.203 1.479", "H 0.946 -1.532 2.643", "H 3.850 -0.009 0.152", "H 2.720 -2.028 -0.703", "H 3.192 1.850 0.305", "H 4.980 0.984 -0.270"], "intermediate 1": ["O -4.011 -0.218 -0.547", "Si -3.364 -1.360 -1.578", "O -2.624 -2.461 -0.563", "Si -1.410 -1.847 0.380", "O -2.123 -0.614 1.232", "Si -2.907 0.588 0.392", "O -1.786 1.215 -0.633", "Si -0.798 0.219 -1.596", "O -2.157 -0.613 -2.367", "O -0.342 -1.118 -0.642", "O 0.151 3.412 0.163", "P 0.915 2.041 0.289", "O 2.396 2.468 0.386", "O 0.415 1.412 1.612", "O 0.706 1.155 -0.923", "O 1.599 -0.635 2.488", "O 2.324 -1.502 0.024", "O 4.006 0.624 -0.179", "H -4.383 -1.985 -2.414", "H -0.784 -2.845 1.237", "H -3.516 1.585 1.264", "H -0.214 0.533 -2.901", "H -0.801 3.308 -0.026", "H 1.419 -1.387 -0.349", "H 0.879 0.547 1.967", "H 1.922 -1.095 1.672", "H 1.008 -1.264 2.932", "H 3.443 -0.193 -0.183", "H 2.595 -2.407 -0.190", "H 3.096 1.724 0.136", "H 4.346 0.712 -1.084"], "saddle 2": ["O -0.863 -2.255 -1.231", "Si -2.180 -2.075 -0.218", "O -1.800 -2.929 1.146", "Si -0.382 -2.505 1.909", "O 0.792 -2.791 0.756", "Si 0.655 -1.891 -0.624", "O 0.547 -0.325 -0.169", "Si -0.777 0.315 0.673", "O -2.171 -0.493 0.210", "O -0.426 -0.886 2.100", "O 1.238 2.793 -0.551", "P 0.053 2.384 -1.361", "O -0.699 3.647 -1.980", "O 0.474 1.594 -2.645", "O -1.016 1.584 -0.592", "O -1.066 -0.324 -3.487", "O 2.731 1.641 1.281", "O 1.713 0.292 3.022", "H -3.424 -2.510 -0.840", "H -0.156 -3.284 3.123", "H 1.713 -2.157 -1.589", "H -0.746 1.361 1.699", "H 3.371 1.090 0.802", "H -0.980 4.310 -1.325", "H -1.084 -1.063 -2.849", "H -1.989 -0.030 -3.553", "H -0.155 0.859 -2.958", "H 2.122 2.038 0.583", "H 2.165 0.937 2.175", "H 0.869 -0.194 2.724", "H 1.471 0.866 3.769"], "saddle 3": ["O -0.192 -3.495 -1.924", "Si 0.271 -2.006 -2.481", "O 1.779 -1.760 -1.826", "Si 1.918 -1.871 -0.175", "O 1.367 -3.383 0.201", "Si -0.206 -3.688 -0.267", "O -1.080 -2.450 0.308", "Si -0.854 -0.744 -0.059", "O -0.701 -0.889 -1.760", "O 0.825 -0.794 0.427", "O 1.539 1.685 0.842", "P 0.283 2.235 0.080", "O -0.278 3.415 0.913", "O 0.693 2.856 -1.275", "O -0.715 1.110 -0.106", "O -1.014 2.617 3.250", "O -0.215 1.489 -3.192", "O -0.771 -0.225 2.766", "H 0.266 -1.913 -3.935", "H 3.274 -1.616 0.297", "H -0.649 -5.021 0.127", "H -2.232 -0.470 0.353", "H 1.497 0.683 0.828", "H -0.567 3.165 1.861", "H 0.336 2.337 -2.109", "H -0.447 2.916 3.980", "H -1.914 2.888 3.496", "H -0.540 0.688 -2.721", "H -1.001 1.890 -3.598", "H -0.859 0.735 2.933", "H 0.185 -0.383 2.767"]}, "run_times": ["search by a learned potential (OrbMol-v2) plus a model of solvation (31 atoms): 625 s on 32 vCPUs (AMD EPYC).", "convergence of saddles, with the descents to their ends, by B3LYP-D4 in C-PCM water, in PySCF, 4 runs (31 atoms): 1,241 to 2,383 s each on 16 vCPUs (AMD EPYC, Intel Xeon).", "relaxation of the lowest candidates by B3LYP-D4 in C-PCM water, in PySCF, 5 runs (22 to 31 atoms): 341 to 919 s each on 16 vCPUs (AMD EPYC, Intel Xeon).", "vibrations by B3LYP-D4 in C-PCM water, in PySCF, 8 runs (22 to 31 atoms): 588 to 3,299 s each on 32 vCPUs (AMD EPYC, Intel Xeon).", "def2-TZVPD single points in PySCF, in four functionals in SMD water, and in ωB97M-V also in C-PCM and a vacuum, 9 runs (22 to 31 atoms): 590 to 1,689 s each on 8 vCPUs (AMD EPYC, Intel Xeon).", "search by a learned potential (OrbMol-v2) plus a model of solvation, 4 runs (14 to 22 atoms): 17 to 428 s each on 16 vCPUs (AMD EPYC, Intel Xeon).", "relaxation of the lowest candidates by B3LYP-D4 in C-PCM water, in PySCF (14 atoms): 33 s on 8 vCPUs (AMD EPYC).", "vibrations by B3LYP-D4 in C-PCM water, in PySCF, 3 runs (14 to 17 atoms): 195 to 213 s each on 16 vCPUs (AMD EPYC).", "relaxation of the lowest candidates by B3LYP-D4 in C-PCM water, in PySCF, 3 runs (8 to 17 atoms): 66 to 276 s each on 4 vCPUs (AMD EPYC, Intel Xeon).", "def2-TZVPD single points in PySCF, in four functionals in SMD water, and in ωB97M-V also in C-PCM and a vacuum, 4 runs (8 to 17 atoms): 177 to 345 s each on 4 vCPUs (AMD EPYC, Intel Xeon).", "search by a learned potential (OrbMol-v2) plus a model of solvation (8 atoms): 161 s on 4 vCPUs (AMD EPYC).", "vibrations by B3LYP-D4 in C-PCM water, in PySCF (8 atoms): 79 s on 4 vCPUs (AMD EPYC)."]}